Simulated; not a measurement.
{"formula": "LiCuPaTe3", "space_group": "Cmcm", "property": "magnetic ground state among collinear orders", "method": {"name": "r²SCAN+rVV10", "program": "dft", "known_error": "On compounds of Ce, Yb and the actinides in our tests, it told rightly whether a magnet has a net moment or is an antiferromagnet in 29 of 41, and gave moments to 30 of 43 that have no magnetic order. Its competing phases and elements may have used any of our builds. Put on one zero, their energies agreed within 0.13 meV per atom in nine of ten, but about one magnetic run in fifty ended in another state."}, "notes": ["The moments are spins alone, and a site's is that within a sphere whose radius is about 0.4 of its atom's shortest bond.", "The values with spin–orbit coupling rest on a further run, with no atom moved and the spins started along c. All the others leave it out.", "Few compounds of Pa have been made, so a missing competing phase is likelier than usual.", "A partly filled 5f shell has several states in r²SCAN, and a calculation can end in one that is up to 0.1 eV per atom above the lowest, with another gap and another ranking of the magnetic orders.", "The moments on protactinium are the spins alone, without the orbital moment, which opposes the spin and is usually as large or larger. The real moments on protactinium, and their order, may be quite different, or they may vanish.", "The ground state's band edges weren't searched for again with spin–orbit coupling, so its gap with that may be too wide. The ground state's two gaps alone don't show whether spin–orbit coupling has inverted the bands."], "caution": "Some of these results are doubtful; see the notes after them.", "structure": {"cell": {"a": 4.088, "b": 14.542, "c": 11.256}, "sites": [["Li", "4c", 0, 0.1839, 0.25], ["Cu", "4c", 0, 0.5283, 0.25], ["Pa", "4a", 0, 0, 0], ["Te", "4c", 0, 0.9155, 0.25], ["Te", "8f", 0, 0.3542, 0.5747]], "relaxed_in": "r²SCAN+rVV10", "starting_structure": "a calculated one from the Open Quantum Materials Database"}, "values": {"magnetic_order": "antiferromagnetic", "kind_of_order_is_decided_in_this_method": true, "net_moment_μB_per_formula_unit": 0.0, "site_moments_μB": {"Pa": [0.87, -0.87]}, "with_spin_orbit": {"sizes_of_spin_moments_μB": {"Pa": 0.81}}, "without_it_on_the_same_k_points": {"sizes_of_spin_moments_μB": {"Pa": 0.87}}}, "ground_state": {"method": "r²SCAN+rVV10", "program": "dft", "energy_above_hull_meV_per_atom": 41}, "notes_on_the_results": {"notes": ["By their coarse meshes of k-points, the list's energies can be several meV off.", "Spins are parallel out to 4.09 Å, and opposed in all of the Pa–Pa pairs at 5.63 Å and in all at 6.96 Å. The spins form alternating (011) layers, 4.5 Å apart.", "This is the lowest state found from 11 collinear starts. The list's distances and energies, per Pa, are from rougher runs with fewer k-points, on the structure relaxed from parallel spins. With the two compared states relaxed and with the full k-points, this state lies 4.9 meV per Pa below parallel spins. The list leaves out further states, from +0.2 up.", "In r²SCAN+rVV10, a gap as narrow as this crystal's is often half the real one, or less."]}}